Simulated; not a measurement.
{"formula": "Y2NbPt3Ge4", "space_group": "P-4m2", "property": "plasma frequency and Fermi velocity", "method": {"name": "r²SCAN", "program": "The DFT code and BoltzTraP2 26.3.1", "known_error": "In our tests on 28 metals, its plasma frequencies missed the measured ones by 13% in the median and were mostly too high, most of all in the magnets Fe and FeSn, at 1.7 and 2.6 times the measured."}, "notes": ["BoltzTraP2 interpolated the bands from 390 irreducible k-points. The sums over the Fermi surface are at 300 K, without spin–orbit coupling. The plasma frequency is Drude's, unscreened. All electrons are taken to have one mean free path λ, which isn't calculated. Correlations that make electrons heavier are left out.", "These are the figures of the magnetic order that is given, and can change much with that order."], "caution": "The crystal's structure or ground state is in some doubt; see the notes after the results.", "values": {"plasma_frequency_eV": 3.32, "rms_fermi_velocity_1e5_m_per_s": 4.89, "resistivity_times_mean_free_path_1e-16_ohm_m2": 24.9, "lowest_plasma_frequency_eV": 1.03, "highest_plasma_frequency_eV": 4.0, "resistivity_times_mean_free_path_along_best_axis_1e-16_ohm_m2": 17.2, "resistivity_times_mean_free_path_along_worst_axis_1e-16_ohm_m2": 218}, "structure": {"cell": {"a": 4.187, "c": 10.751}, "sites": [["Y", "2g", 0, 0.5, 0.2591], ["Nb", "1a", 0, 0, 0], ["Pt", "1b", 0.5, 0.5, 0], ["Pt", "2g", 0, 0.5, 0.6284], ["Ge", "1c", 0.5, 0.5, 0.5], ["Ge", "1d", 0, 0, 0.5], ["Ge", "2g", 0, 0.5, 0.8563]], "relaxed_in": "r²SCAN", "starting_structure": "a calculated one from the Alexandria database"}, "ground_state": {"method": "r²SCAN", "program": "dft", "energy_above_hull_meV_per_atom": 83, "magnetic_order": "antiferromagnetic", "kind_of_order_is_decided_in_this_method": false}, "notes_on_the_results": {"notes": ["The plasma frequency is 4.00 eV in the ab plane and 1.03 along c, with a root mean square of 3.32. On their own k-mesh, these sums have 0.33 states per eV and atom at the Fermi level.", "The resistivity times λ is 17.2 × 10⁻¹⁶ Ω m² in the ab plane and 218 along c, with a harmonic mean of 24.9.", "The remaining notes are on the crystal's structure and ground state.", "The magnetic order is undecided, since the lowest states are too close to rank with confidence. Only some starts reach its moments, and DFT often gives such a metal moments that the real one lacks, so this one's may not be real.", "Spin–orbit coupling takes the ground state's density of states at the Fermi level from 0.36 to 0.43 per eV per atom."]}, "run_times": {"this_property": ["r²SCAN single point with band energies, 7 runs (20 atoms, 288 k-points, spin-polarised): from 39 s (bands at 40 k-points) to 3.5 min (bands at 320 k-points) on 16 vCPUs (AMD EPYC), summing to 15 min.", "BoltzTraP2, band interpolation and Boltzmann transport, 4 runs (20 atoms, 24 bands): from 6 s (40 irreducible k-points) to 7 s (390 irreducible k-points) on 4 vCPUs, summing to 25 s.", "Together these used 4.1 vCPU-hours."]}}